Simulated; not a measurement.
{"formula": "Cs2ZnPdF6", "space_group": "Fm-3m", "property": "band gap", "method": {"name": "HSE06, without phonons or spin–orbit coupling", "program": "dft", "known_error": "In our one test on a magnet of a 4d or 5d metal HSE06's gap was about 2 eV wider than the measured one, and in 44 magnetic insulators of 3d metals it missed by 0.7 eV on average."}, "notes": ["Whether the gap is direct is judged in the zone of the magnetic cell, which is twice as large as the crystal's primitive cell and folds its bands.", "Excitations within a partly filled d shell can absorb light far below this gap.", "The remaining notes are on the crystal's structure and ground state.", "r²SCAN can choose the wrong magnetic order, or give one to a crystal that really has none."], "structure": {"cell": {"a": 8.594}, "sites": [["Cs", "8c", 0.25, 0.25, 0.25], ["Zn", "4a", 0, 0, 0], ["Pd", "4b", 0.5, 0.5, 0.5], ["F", "24e", 0.2406, 0, 0]], "relaxed_in": "r²SCAN", "starting_structure": "a calculated one from the Alexandria database"}, "values": {"band_gap_eV": 3.29, "gap_type": "indirect", "least_direct_gap_eV": 3.46}, "ground_state": {"method": "r²SCAN", "program": "dft", "energy_above_hull_meV_per_atom": 28, "band_gap_eV": 1.59, "magnetic_order": "antiferromagnetic"}, "run_times": {"this_property": ["HSE06 single point with band energies (20 atoms, 32 k-points, bands at 1 k-point, spin-polarised): 26 s on 16 vCPUs (Intel Xeon)."]}}